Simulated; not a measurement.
{"formula": "Mg4GeSi", "space_group": "R-3m", "property": "refractive index and optical absorption", "method": {"name": "r²SCAN by independent particles, moved to HSE06's gap, without excitons, local fields, phonons or spin–orbit coupling", "program": "dft", "known_error": "In our tests on 54 crystals with direct gaps over 1.2 eV, it missed the refractive index measured below the gap by 3% on average, while Abbe numbers were about a quarter too high, and absorption near the edge was often only half the measured."}, "notes": ["Coordinates of k are in the reciprocal axes of the conventional cell."], "caution": "Some of these results are doubtful; see the notes after them.", "values": {"refractive_index_at_long_wavelengths": 3.59, "electronic_permittivity": 12.9, "refractive_index_at_589_nm": 4.59, "refractive_index_at_589_nm_by_polarisation": {"across c": 4.58, "along c": 4.59}, "birefringence_at_long_wavelengths": 0.003, "birefringence_at_589_nm": 0.003, "abbe_number": null, "onset_of_direct_absorption_at_1_per_μm_eV": 2.2, "onset_above_band_gap_eV": 1.68, "onset_of_direct_absorption_at_10_per_μm_eV": 2.56, "direct_absorption_at_589_nm_per_μm": 0.84, "efficiency_of_an_ideal_solar_cell_0.5_μm_thick_by_direct_absorption_percent": 3.5}, "structure": {"cell": {"a": 4.492, "c": 21.999}, "sites": [["Mg", "6c", 0, 0, 0.1253], ["Mg", "6c", 0, 0, 0.3752], ["Ge", "3a", 0, 0, 0], ["Si", "3b", 0, 0, 0.5]], "relaxed_in": "r²SCAN", "starting_structure": "a calculated one from the Materials Project"}, "ground_state": {"method": "r²SCAN", "program": "dft", "energy_above_hull_meV_per_atom": 0, "magnetic_order": "none"}, "notes_on_the_results": {"notes": ["Every transition is moved up by 0.14 eV, which makes the least direct gap 1.32 eV, as in HSE06. The band gap in HSE06 is 0.53 eV, and without phonons nothing is absorbed between the two.", "The transition across r²SCAN's least direct gap, at the zone-boundary point k = (0, 0.5, 1), is weak: its Kane energy 2|p|²/m is 0.09 eV, as a mean over polarisations (0.05 across c and 0.16 along c). That is summed over the 2 transitions within about 0.03 eV of the lowest. The first transition at that point whose mean Kane energy is 1 eV or more lies 1.25 eV higher.", "Direct absorption that is under 1 per μm, but can still matter in a thick piece, begins at the least direct gap of 1.32 eV.", "Some polarisation reaches 1 per μm at 2.00 eV, and at 2.29 eV all of them do, a spread of 0.29 eV. By axis, it is first reached at 2.29 eV across c and 2.00 eV along c.", "Up to 8 eV, the mean ε₂, smoothed by 0.1 eV, has a peak of 56 at 3.3 eV.", "Light of 589 nm lies above the direct gap, so the index there is the real part of a complex one, which we haven't tested and which can change fast with the wavelength. The mean index rises by 1.7638 from 656 to 486 nm, for an Abbe number of 2.0, which doesn't count, since the crystal absorbs at or near those wavelengths.", "Sunlight (AM1.5G) offers 65.9 mA/cm² above the band gap of 0.53 eV, of which a film 500 nm thick on a mirror, with no reflection at its front, absorbs 16.4 by direct transitions. With only the radiative loss of a perfect absorber with that gap, a film's efficiency would be 3.5%. With so indirect a gap a real film also absorbs with a phonon's help, as silicon does, and could be far more efficient.", "Spin–orbit coupling, which is left out, narrows the band gap by 0.05 eV, and may move the onsets by as much.", "The onsets share the error of HSE06's gap. In our tests on 27 semiconductors to which it gave under 1 eV, HSE06 missed the measured gap by 0.2 eV on average.", "The remaining notes are on the crystal's structure and ground state.", "In r²SCAN, a gap as narrow as this crystal's is often half the real one, or less."]}, "run_times": {"this_property": ["HSE06 single point with band energies (6 atoms, 108 k-points, bands at 3 k-points): 9 s on 16 vCPUs (AMD EPYC).", "r²SCAN single point with independent-particle optics, 2 runs (6 atoms, 256 k-points): 6 s (1 k-point for the optics, 10 empty bands) and 3.0 min (25 empty bands, k·p interpolation between the k-points) on 4 vCPUs (AMD EPYC).", "Together these used 15 vCPU-minutes."]}}